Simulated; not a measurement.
{"formula": "Cs2CrF6", "space_group": "Fm-3m", "property": "refractive index and optical absorption", "method": {"name": "r²SCAN+U by independent particles, moved to HSE06's gap, without excitons, local fields, phonons or spin–orbit coupling", "program": "dft", "known_error": "We have no test on magnets, and in our tests on 54 other crystals with direct gaps over 1.2 eV, it missed the refractive index measured below the gap by 3% on average."}, "notes": ["The onsets share the error of HSE06's gap. In our tests on 44 magnetic insulators of 3d metals, HSE06 missed the measured gap, mostly an edge of absorption, by 0.7 eV on average, and was usually too wide.", "The remaining notes are on the crystal's structure and ground state.", "In our tests on five chlorides and bromides, the gap in r²SCAN with a U was up to 1.5 eV too narrow. We have tested no fluoride, whose gap may be several eV too narrow.", "r²SCAN+U can choose the wrong magnetic order, or give one to a crystal that really has none."], "caution": "Some of these results are doubtful; see the notes after them.", "values": {"refractive_index_at_long_wavelengths": 1.52, "electronic_permittivity": 2.31, "refractive_index_at_589_nm": 1.53, "abbe_number": 46, "onset_of_direct_absorption_at_1_per_μm_eV": 3.37, "onset_above_band_gap_eV": 0.09, "onset_of_direct_absorption_at_10_per_μm_eV": 5.33, "direct_absorption_at_589_nm_per_μm": 0, "efficiency_of_an_ideal_solar_cell_0.5_μm_thick_by_direct_absorption_percent": 0.4}, "structure": {"cell": {"a": 8.959}, "sites": [["Cs", "8c", 0.25, 0.25, 0.25], ["Cr", "4a", 0, 0, 0], ["F", "24e", 0.2044, 0, 0]], "relaxed_in": "r²SCAN+U (U = 1 eV on Cr)", "starting_structure": "a calculated one from the Materials Project"}, "ground_state": {"method": "r²SCAN+U", "program": "dft", "energy_above_hull_meV_per_atom": 0, "magnetic_order": "ferromagnetic", "kind_of_order_is_decided_in_this_method": false}, "notes_on_the_results": {"notes": ["Every transition is moved up by 2.06 eV, which makes the least direct gap 3.33 eV, as in HSE06. The band gap in HSE06 is 3.28 eV, and without phonons nothing is absorbed between the two.", "The transition across r²SCAN+U's least direct gap, at L, is forbidden or nearly so: its Kane energy 2|p|²/m is under 0.01 eV. No transition at that point up to 3.0 eV higher has a mean Kane energy of 1 eV.", "Some polarisation reaches 1 per μm at 3.36 eV, but from 3.46 to 5.05 eV none does, and only at 5.07 eV do they all. In between, the strongest absorption falls back to 0.00 per μm, at 3.59 eV.", "Up to 10 eV, the mean ε₂, smoothed, has peaks of 1.5 at 5.7 eV, 1.1 at 7.1 eV, 3.8 at 8.4 eV and 4.0 at 9.6 eV.", "The shift exceeds the gap that it corrects, so the strength of the absorption near the edge is uncertain. Where that absorption is strong, the index is uncertain too, even at long wavelengths. In a magnet one shift for all transitions is crude, and those within an ion's own shell, which colour many such crystals, are missing. Its magnetic order, with its orbitals, has less symmetry than the given structure, and so adds to any difference between polarisations. Domains, or warmth, would average that part out.", "The order of its spins splits polarisations that the given structure makes alike, so the spread of the onsets is unsure, and the birefringence may owe something to that order.", "A weaker band lies below the main absorption, and the onset at 1 per μm may be either's.", "The remaining notes are on the crystal's structure and ground state.", "The magnetic order is undecided, since the lowest states are too close to rank with confidence."]}, "run_times": {"this_property": ["HSE06 single point with band energies (9 atoms, 50 k-points, bands at 2 k-points, spin-polarised): 24 s on 16 vCPUs (AMD EPYC).", "r²SCAN+U single point with independent-particle optics, 2 runs (9 atoms, 6×6×6 k-mesh, spin-polarised): 26 s (1 k-point for the optics, 19 empty bands) and 6.1 min (41 empty bands) on 4 vCPUs (AMD EPYC).", "Together these used 33 vCPU-minutes."]}}